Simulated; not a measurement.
{"formula": "Rh3TlSnS2", "space_group": "R-3m", "property": "refractive index and optical absorption", "method": {"name": "r²SCAN by independent particles, moved to HSE06's gap, without excitons, local fields, phonons or spin–orbit coupling", "program": "dft", "known_error": "In our test on PbTe, whose gap spin–orbit coupling nearly closes, this method falsely made it a solar cell of 28% efficiency."}, "notes": ["If p, d or f levels of Tl form a band edge, spin–orbit coupling mixes them, which can shrink the spread between polarisations.", "The onsets share the error of HSE06's gap. In our tests on 13 compounds of Ru, Rh or Os without moments, to which it gave under 2.3 eV, HSE06's gap was always wider than the measured one, by 0.35 eV on average.", "Coordinates of k are in the reciprocal axes of the conventional cell.", "The remaining notes are on the crystal's structure and ground state.", "The ground state's two gaps alone don't show whether spin–orbit coupling has inverted the bands.", "With spin–orbit coupling a gap in r²SCAN is usually too narrow, unless the bands are inverted, so it needn't be nearer the real one than the gap without."], "caution": "Some of these results are doubtful; see the notes after them.", "values": {"refractive_index_at_long_wavelengths": 5.67, "electronic_permittivity": 32.1, "refractive_index_at_589_nm": 2.84, "refractive_index_at_589_nm_by_polarisation": {"across c": 2.62, "along c": 3.65}, "birefringence_at_long_wavelengths": 1.497, "birefringence_at_589_nm": 1.025, "abbe_number": null, "onset_of_direct_absorption_at_1_per_μm_eV": 0.47, "onset_above_band_gap_eV": 0.09, "onset_of_direct_absorption_at_10_per_μm_eV": 0.75, "direct_absorption_at_589_nm_per_μm": 64, "efficiency_of_an_ideal_solar_cell_0.5_μm_thick_by_direct_absorption_percent": 8.3}, "structure": {"cell": {"a": 5.637, "c": 13.892}, "sites": [["Rh", "9d", 0.5, 0, 0.5], ["Tl", "3a", 0, 0, 0], ["Sn", "3b", 0, 0, 0.5], ["S", "6c", 0, 0, 0.2838]], "relaxed_in": "r²SCAN", "starting_structure": "a calculated one, made by putting other elements into a structure from the Materials Project or the Crystallography Open Database and relaxing it with the learned potential PET-OMat"}, "ground_state": {"method": "r²SCAN", "program": "dft", "energy_above_hull_meV_per_atom": 0, "magnetic_order": "none"}, "notes_on_the_results": {"notes": ["Spin–orbit coupling takes much of HSE06's gap, so this spectrum, which lacks it, may be far from the real one.", "Every transition is moved up by 0.06 eV, which makes the least direct gap 0.38 eV, as in HSE06. That is also its band gap.", "The transition across r²SCAN's least direct gap, at the zone-boundary point k = (0, 0, 1.5), is allowed: its Kane energy 2|p|²/m is 1.49 eV, as a mean over polarisations (2.2 across c and 0.00 along c). That is summed over the 2 transitions within about 0.03 eV of the lowest.", "Some polarisation reaches 1 per μm at 0.43 eV, and at 0.66 eV all of them do, a spread of 0.23 eV. By axis, it is first reached at 0.43 eV across c and 0.66 eV along c.", "Up to 7 eV, the mean ε₂, smoothed by 0.1 eV, has peaks of 44 at 1.4 eV and 15 at 3.3 eV.", "Light of 589 nm lies above the direct gap, so the index there is the real part of a complex one, which we haven't tested and which can change fast with the wavelength. The mean index doesn't rise from 656 nm to 486, where it is 3.69 and 2.89, so it has no Abbe number.", "Sunlight (AM1.5G) offers 67.2 mA/cm² above the band gap of 0.38 eV, of which a film 500 nm thick on a mirror, with no reflection at its front, absorbs 65.6. With only the radiative loss of a perfect absorber with that gap, a film's efficiency would be 8.3%.", "Spin–orbit coupling, which is left out, narrows the least direct gap by 0.17 eV, and may move the onsets by as much. A solar cell's efficiency could be far from this one.", "Spin–orbit coupling may invert these bands, which would make this spectrum's edge false.", "The remaining notes are on the crystal's structure and ground state.", "In r²SCAN, a gap as narrow as this crystal's is often half the real one, or less."]}, "run_times": {"this_property": ["HSE06 single point with band energies, 2 runs (7 atoms, 5×5×5 k-mesh): 14 s (bands at 3 k-points) and 34 s (bands at 7 k-points) on 16 vCPUs (Intel Xeon).", "HSE06 single point (7 atoms, 5×5×5 k-mesh): 17 s on 16 vCPUs (Intel Xeon).", "r²SCAN single point with independent-particle optics (7 atoms, 320 k-points, 86 bands, k·p interpolation between the k-points): 48 s on 4 vCPUs (Intel Xeon).", "r²SCAN single point with independent-particle optics (7 atoms, 320 k-points, 1 k-point for the optics, 25 empty bands): 24 s on 4 vCPUs (Intel Xeon).", "Together these used 22 vCPU-minutes."]}}